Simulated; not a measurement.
{"formula": "Sr3Rh2O7", "space_group": "Ccce", "property": "magnetic ground state among collinear orders", "method": {"name": "r²SCAN", "program": "dft", "known_error": "On oxides and halides that come out as metals without a U in our tests, it told rightly whether a magnet has a net moment or is an antiferromagnet in 25 of 44, and gave moments to 32 of 38 that have no magnetic order. Its competing phases and elements may have used any of our builds. Put on one zero, their energies agreed within 0.13 meV per atom in nine of ten, but about one magnetic run in fifty ended in another state."}, "notes": ["The moments are spins alone, and a site's is that within a sphere whose radius is about 0.4 of its atom's shortest bond. That holds only a third to three quarters of a 4d or 5d ion's spin.", "A label such as O1 counts that element's sites, in the structure's order.", "Without a U, r²SCAN can turn an insulating oxide or halide with moments into a metal.", "r²SCAN can give a metal moments that are too large, or that the real one lacks, and can choose the wrong order."], "caution": "Some of these results are doubtful; see the notes after them.", "structure": {"origin_choice": 2, "cell": {"a": 5.483, "b": 20.869, "c": 5.483}, "sites": [["Sr", "4a", 0, 0.25, 0.25], ["Sr", "8f", 0, 0.0635, 0.25], ["Rh", "8f", 0, 0.6528, 0.25], ["O", "4b", 0, 0.25, 0.75], ["O", "8f", 0, 0.5562, 0.25], ["O", "16i", 0.1962, 0.1536, 0.0537]], "relaxed_in": "r²SCAN", "starting_structure": "a calculated one from the Materials Project"}, "values": {"magnetic_order": "ferromagnetic", "kind_of_order_is_decided_in_this_method": false, "net_moment_μB_per_formula_unit": 2.0, "magnetisation_T": 0.15, "site_moments_μB": {"Rh": 0.52, "O1": 0.15, "O2": 0.04, "O3": 0.11}, "spin_polarisation_at_fermi_level_percent": -100, "whole_band_gap_of_the_insulating_spin_eV": 0.99, "list_of_orders": [{"order": "parallel spins", "energy_meV_per_magnetic_atom": 0}, {"order": "spins opposed in none of the Rh–Rh pairs at 3.88 Å, none at 4.06 Å and all at 6.94 Å", "energy_meV_per_magnetic_atom": 0.5}, {"order": "spins opposed in none of the Rh–Rh pairs at 3.88 Å, all at 4.06 Å and none at 6.94 Å", "energy_meV_per_magnetic_atom": 21}, {"order": "spins opposed in none of the Rh–Rh pairs at 3.88 Å, all at 4.06 Å and all at 6.94 Å", "energy_meV_per_magnetic_atom": 21}]}, "ground_state": {"method": "r²SCAN", "program": "dft", "energy_above_hull_meV_per_atom": 10}, "notes_on_the_results": {"notes": ["By their coarse meshes of k-points, the list's energies can be several meV off.", "The polarisation is averaged over about 0.1 eV, and is negative since it favours the minority spin.", "The magnetic order is undecided, since the lowest states are too close to rank with confidence. One of them has opposed spins and no net moment, and the values are for another. The pairs that O bridges at over 140° are Rh–O–Rh at 3.88 Å (156°) and 4.06 Å (180°).", "This is the lowest state found from 16 collinear starts. The list's distances and energies, per Rh, are from rougher runs with fewer k-points, on the structure relaxed from parallel spins. With the full k-points, and relaxed only where that promised a gain, the best other state lies 0.5 meV per Rh higher. The list leaves out further states, from +23 up.", "It is a half-metal, with its gap in the majority spin.", "The ground state leaves out spin–orbit coupling, which is strong on Rh, and can change or remove the moments, and with them the order and any gap."]}}